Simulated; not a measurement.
{"series": "Loss of tBu from M(tBu)Cl as a radical, in the gas", "what_changes": "the central atom, M", "about": "These values are gathered from the members' own records, and the series may have further members that aren't given here. A pair of members is compared in the methods that have both. The methods disagree on it if two put it in opposite orders, each by more than any stated margin, and it's otherwise too close to tell if one is within that margin. Signs are counted likewise. A percentage is null where the mean size is within the margin. Agreement between methods doesn't show that they're right.", "quantities": [{"quantity": "the reaction's enthalpy at 298 K, in kJ/mol", "methods_and_checks": ["Single points, in Gaussian bases, on PBE0-D3(BJ) structures, with shared vibrational and spin–orbit terms. CCSD(T) is in a triple-zeta basis, with MP2's correction to quadruple zeta. A member may never have been made. The check that follows covers only the members that are marked as within it. On 36 measured main-group bond enthalpies (nearly all to H, halogens or alkyls, and none of them to Ga or In), ωB97M-V is off by a mean of 10 kJ/mol (3.1%), and passes the marks that were set beforehand."], "members": [{"member": "Mg(tBu)Cl", "ωB97M-V": 207.0, "PBE0-D3(BJ)": 180.7, "r²SCAN-D4": 166.0, "ωB97M(2)": 197.7, "CCSD(T)": 207.2}, {"member": "Zn(tBu)Cl", "note": "Bonds like this one missed the check: ωB97M-V puts the first bonds of ZnEt2, CdMe2 and HgMe2 15 to 26% over their measured values, and CCSD(T) is high too. ωB97M-V's reaction energy is 25 kJ/mol below CCSD(T)'s 290 (both electronic), so the main value is unsure.", "ωB97M-V": 256.3, "PBE0-D3(BJ)": 239.0, "r²SCAN-D4": 232.6, "ωB97M(2)": 266.8, "CCSD(T)": 281.7}, {"member": "Se(tBu)Cl", "note": "It's within the check.", "ωB97M-V": 246.0, "PBE0-D3(BJ)": 237.6, "r²SCAN-D4": 224.5, "ωB97M(2)": 260.7, "CCSD(T)": 258.5}, {"member": "Te(tBu)Cl", "note": "It's within the check. TeCl has a degenerate ground state, whose spin–orbit lowering (about 22 kJ/mol to first order) is treated only roughly, and may be missed in part or wholly. Every method shares that error.", "ωB97M-V": 199.1, "PBE0-D3(BJ)": 193.1, "r²SCAN-D4": 177.7, "ωB97M(2)": 214.5, "CCSD(T)": 214.1}], "agreement": {"margin": 4.0, "all methods": {"on_each_member's_sign": {"agree": 4, "disagree": 0}, "on_each_pair's_order": {"agree": 4, "disagree": 1, "too_close_to_tell": 1}}, "PBE0-D3(BJ) against ωB97M-V": {"on_each_member's_sign": {"agree": 4, "disagree": 0}, "on_each_pair's_order": {"agree": 4, "disagree": 1, "too_close_to_tell": 1}, "mean_difference": -14.5, "mean_absolute_difference_as_percent_of_the_mean_size": 6.4, "mean_absolute_difference_in_changes_between_members_as_percent_of_their_mean_size": 33.1}, "r²SCAN-D4 against ωB97M-V": {"on_each_member's_sign": {"agree": 4, "disagree": 0}, "on_each_pair's_order": {"agree": 5, "disagree": 1}, "mean_difference": -26.9, "mean_absolute_difference_as_percent_of_the_mean_size": 11.8, "mean_absolute_difference_in_changes_between_members_as_percent_of_their_mean_size": 29.0}, "ωB97M(2) against ωB97M-V": {"on_each_member's_sign": {"agree": 4, "disagree": 0}, "on_each_pair's_order": {"agree": 5, "disagree": 1}, "mean_difference": 7.82, "mean_absolute_difference_as_percent_of_the_mean_size": 5.5, "mean_absolute_difference_in_changes_between_members_as_percent_of_their_mean_size": 37.2}, "CCSD(T) against ωB97M-V": {"on_each_member's_sign": {"agree": 4, "disagree": 0}, "on_each_pair's_order": {"agree": 5, "disagree": 1}, "mean_difference": 13.3, "mean_absolute_difference_as_percent_of_the_mean_size": 5.8, "mean_absolute_difference_in_changes_between_members_as_percent_of_their_mean_size": 37.1}}}, {"quantity": "the length of the bond that breaks, in Å", "methods_and_checks": ["Relaxed in PBE0-D3(BJ), in the DFT code. On 33 measured gas-phase bond lengths, PBE0-D3(BJ) is off by a mean of 0.009 Å (0.5%), and passes the marks that were set beforehand."], "members": [{"member": "Mg(tBu)Cl", "PBE0-D3(BJ)": 2.111}, {"member": "Zn(tBu)Cl", "PBE0-D3(BJ)": 1.951}, {"member": "Se(tBu)Cl", "PBE0-D3(BJ)": 1.979}, {"member": "Te(tBu)Cl", "PBE0-D3(BJ)": 2.18}]}]}